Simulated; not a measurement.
{"formula": "Pd12Cu6Sb", "space_group": "R-3", "property": "electric field gradients and quadrupole couplings", "method": {"name": "r²SCAN", "program": "our DFT code", "known_error": "In our tests on 74 crystals, 83 quadrupole couplings of various elements lay typically 10% from the measured ones, and within 25% four times in five, though small ones can be far off."}, "notes": ["The gradients are for atoms at rest. Vzz is the tensor's principal value of largest size. A coupling is the size of eQVzz/h, for the isotope's tabulated quadrupole moment Q (Stone, IAEA, INDC(NDS)-0833, 2021). A site's number counts its element's sites in the structure's order.", "Spin–orbit coupling is left out, which can move the gradients at and beside Sb. In our tests it moved some heavy elements' by next to nothing, and Bi's in Bi₂Se₃ by over half."], "caution": "Some of these results are doubtful; see the notes after them.", "structure": {"cell": {"a": 11.82, "c": 6.691}, "sites": [["Pd", "18f", 0.0131, 0.1422, 0.6627], ["Pd", "18f", 0.0652, 0.5598, 0.6715], ["Cu", "18f", 0.034, 0.2806, 0.3302], ["Sb", "3a", 0, 0, 0]], "relaxed_in": "r²SCAN", "starting_structure": "a calculated one from the Alexandria database"}, "values": {"sites": {"Pd1": {"Vzz_1e21_V_per_m2": -3.89, "asymmetry": 0.94, "isotope": "105Pd", "quadrupole_coupling_size_MHz": 62.1, "highest_NQR_line_MHz": 16.6}, "Pd2": {"Vzz_1e21_V_per_m2": 3.23, "asymmetry": 0.78, "isotope": "105Pd", "quadrupole_coupling_size_MHz": 51.6, "highest_NQR_line_MHz": 14.2}, "Cu": {"Vzz_1e21_V_per_m2": 0.68, "asymmetry": 0.78, "Vzz_axis": "at 42° to its shortest bond (to Pd)", "isotope": "63Cu", "quadrupole_coupling_size_MHz": 3.62, "highest_NQR_line_MHz": 1.98}, "Sb": {"Vzz_1e21_V_per_m2": 3.09, "asymmetry": 0.0, "isotope": "121Sb", "quadrupole_coupling_size_MHz": 40.6, "highest_NQR_line_MHz": 12.2}}}, "ground_state": {"method": "r²SCAN", "program": "our DFT code", "energy_above_hull_meV_per_atom": 32, "magnetic_order": "none"}, "notes_on_the_results": {"notes": ["By Löwdin's projections, Cu's d orbitals hold 9.78 electrons, and dxy + dx²−y² − (dxz + dyz)/2 − dz² is +0.01, with z along the axis of Vzz. These counts move charge from anions to cations, so they compare only between sites with like neighbours, and to about 0.03 electron. A positive imbalance makes Vzz more positive, but uneven p orbitals, which aren't counted, often outweigh it.", "The gradient at Pd1 and Pd2 is what is left of large parts that cancel. In our repeats of gradients over 0.3 × 10²¹ V/m² that passed our other checks, our DFT code's and VASP's sizes differed by over a quarter at 3 of 36 sites of Pd and 12 of 55 of Pt.", "At Pd1, Pd2 and Sb, a coarser mesh of k-points may change the gradient by up to a quarter, or by 0.04 × 10²¹ V/m² where it is small.", "Where the asymmetry is near 1, Vzz's sign and axis say little."]}, "run_times": {"this_property": ["Our DFT code, r²SCAN single point with electric field gradients, 2 runs (19 atoms): 35 s (392 k-points) and 53 s (756 k-points) on 16 vCPUs (Intel Xeon).", "Our DFT code, r²SCAN single point (19 atoms, 392 k-points): 39 s on 16 vCPUs (Intel Xeon).", "Together these used 34 vCPU-minutes."]}}